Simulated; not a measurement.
{"material": "LaAuSb2", "space_group": "P4/nmm (129)", "method": "Plane-wave PAW DFT in our DFT code, on a perfect, fully ordered crystal, which may really be disordered, or stable only at another pressure or temperature. The main method, r²SCAN, relaxed it at 0 K within its space group, and searched its primitive cell for a lower electronic or magnetic state. Its Fermi surface is in r²SCAN, PBEsol, LAK (the meta-GGA of Lebeda, Aschebrock and Kümmel), HSE06 and r²SCAN with spin–orbit coupling, all from that structure and any moments, with no further search. Spin–orbit coupling is left out unless it's named. The interpolated bands were cut into sheets at a row of energies, for a thermal mean at 295 K, and Chambers's formula was summed over the electrons' semiclassical orbits on them, without magnetic breakdown. Except in any section on phonons, the scattering isn't calculated. Every state is assumed to have either the same mean free path λ or the same relaxation time, whose size then cancels from the weak-field Hall coefficient. In PBEsol and r²SCAN with spin–orbit coupling the sheets are the program's coarser ones, since the run with the usual ones failed. The Hall tensors for assumed scattering in r²SCAN, PBEsol, LAK, HSE06 and r²SCAN with spin–orbit coupling, at 295 and 0 K, and any bands' parts of them, come instead from further runs, in which our own code summed the weak-field limit of Chambers's formula over the sheets' triangles, with no orbits. Those sheets were cut at the usual accuracy.", "definitions": "The Hall tensor R is that of E = (R B) × J, and is negative for electrons. Its mean is a third of its trace. The Hall density is 1/|eR|, from that mean, and counts the carriers only for a single round pocket. ρλ is the resistivity times an equal path, and its mean is that of the mean conductivity. The Hall mobility is the size of the mean R over the mean resistivity, so in an anisotropic metal it mixes directions. It's left out where the anisotropy is extreme, or puts it above the mobility for every choice of axes. The ballistic conductance is per area of the named plane. x lies along a, y in the plane of a and b, and z at right angles to both.", "tests": "Our tests, as shares of a Hall tensor's largest component (or of 0.5e-10 m³/C, if that is more), for assumed scattering: in the main method, finer meshes and sheets moved about 4,000 metals' tensors at 0 K by a median 0.3%, about one in 100 by over 10%, and the worst by 56%. Our own sum over the triangles stands in for the orbits where the usual sheets failed, where ρλ differs over tenfold between directions, or where the tensors at 0 and 295 K lie very far apart. In PBEsol, VASP with BoltzTraP2 repeated 131 cells of up to 8 atoms within a median 2.5% for equal paths and 5% for equal times, though a tenth were over about 20% off, and the worst 73%. The finer settings moved the mean transverse magnetoresistance at 100 T nm by a median 0.3% of itself and up to 20%, where it's over 0.001%. HSE06's k-mesh is twice as coarse as the others', and neither it nor the phonons' meshes were tested.", "lab_check": "Our Hall coefficients missed their lab check, which was fixed beforehand for equal paths. In 15 nonmagnetic compounds at room temperature, two of them silicides and none an aluminide, the main method's differed from the measured ones by a median 59%, with one sign wrong, and 5 of 14 elements' signs were wrong too. For equal times the compounds' differed by 57%, with no sign wrong. With the phonons' own scattering they differed by 39%, with no sign wrong, in the 14 that gave a value. Most of the measurements are of films or were read off figures, and three doubtful ones were left out. Other studies of three of our worst misses, which we looked for only afterwards, differ from those used by up to tenfold and lie nearer to ours, so these figures may overstate our errors up to twofold.", "series": ["Crystals in P4/nmm with 2 La, 2+2 Sb and 2 X in the primitive cell: Hall coefficients"], "doubts": ["Dispersion may matter to its structure, and was left out, so any weakly bound layers or chains may lie too far apart.", "Some of these results are doubtful; see the notes after them."], "with_the_phonons'_scattering": "Its phonons weren't calculated, so its stability is unchecked too.", "Hall_coefficient_at_295_K_for_assumed_scattering_1e-10_m3_C": {"r²SCAN": {"equal_mean_free_paths": {"field along a": 1.62, "field along c": 3.5, "mean": 2.24}, "equal_relaxation_times": {"field along a": -12.5, "field along c": 0.92, "mean": -8.0}}, "PBEsol": {"equal_mean_free_paths": {"field along a": 4.69, "field along c": 3.39, "mean": 4.25}, "equal_relaxation_times": {"field along a": -11.2, "field along c": 0.493, "mean": -7.3}}, "LAK": {"equal_mean_free_paths": {"field along a": 2.88, "field along c": 3.69, "mean": 3.15}, "equal_relaxation_times": {"field along a": -12.0, "field along c": 0.935, "mean": -7.66}}, "HSE06": {"equal_mean_free_paths": {"field along a": 2.11, "field along c": 3.54, "mean": 2.58}, "equal_relaxation_times": {"field along a": -12.4, "field along c": 0.871, "mean": -7.99}}, "r²SCAN with spin–orbit coupling": {"equal_mean_free_paths": {"field along a": -4.84, "field along c": 2.92, "mean": -2.25}, "equal_relaxation_times": {"field along a": -17.3, "field along c": 0.754, "mean": -11.3}}}, "its_mean_for_equal_paths": {"sign": "The methods disagree on its sign.", "range_across_methods_1e-10_m3_C": 6.5, "as_percent_of_their_mean_size": 220.0, "equal_times_give_the_opposite_sign_in": ["r²SCAN", "PBEsol", "LAK", "HSE06"]}, "from_that_mean": {"r²SCAN with spin–orbit coupling": {"sign": "as of electrons", "Hall_density_1e22_per_cm3": 2.77, "Hall_density_per_atom": 0.734, "Hall_mobility_for_each_nm_of_path_cm2_V_s": 0.853}}, "by_band_in_r²SCAN_for_equal_paths": {"about": "The bands near the Fermi level, upwards in energy, but for those with next to no part. Two that a screw axis sticks together on a face of the zone count as one.", "bands": [{"percent_of_the_conductivity": 26.3, "part_of_the_mean_Hall_coefficient_1e-10_m3_C": 5.65}, {"percent_of_the_conductivity": 73.7, "part_of_the_mean_Hall_coefficient_1e-10_m3_C": -3.41}]}, "magnetoresistance": {"about": "The rise of the resistivity in a field, in % and to no finer than 0.001, for equal paths. It depends only on the field times the path. A mean is over fields and currents along x, y and z. These values have no lab check.", "transverse_mean": {"r²SCAN": {"100 T nm": 1.8, "1000 T nm": 66.0}, "PBEsol": {"100 T nm": 2.4, "1000 T nm": 69.0}, "LAK": {"100 T nm": 2.0, "1000 T nm": 66.0}, "HSE06": {"100 T nm": 2.0, "1000 T nm": 67.0}, "r²SCAN with spin–orbit coupling": {"100 T nm": 2.0, "1000 T nm": 61.0}}, "longitudinal_mean": {"r²SCAN": {"100 T nm": 0.87, "1000 T nm": 12.0}, "PBEsol": {"100 T nm": 1.3, "1000 T nm": 17.0}, "LAK": {"100 T nm": 0.97, "1000 T nm": 13.0}, "HSE06": {"100 T nm": 0.98, "1000 T nm": 12.0}, "r²SCAN with spin–orbit coupling": {"100 T nm": 0.99, "1000 T nm": 13.0}}, "in_r²SCAN_at_100_T_nm": {"field along x": {"current along x": 0.19, "current along y": 0.28, "current along z": 4.2}, "field along y": {"current along x": 0.28, "current along y": 0.19, "current along z": 4.2}, "field along z": {"current along x": 1.1, "current along y": 1.1, "current along z": 2.2}}}, "Fermi_surface": {"r²SCAN": {"rho_lambda_1e-16_ohm_m2": {"along a": 17.9, "along c": 194.0, "mean": 25.7}, "mean_speed_1e5_m_s": 10.7, "ballistic_conductance_1e15_S_m2": {"(001)": 0.0797, "(100)": 0.389, "(110)": 0.331, "(101)": 0.361, "(111)": 0.318}}, "PBEsol": {"rho_lambda_1e-16_ohm_m2": {"along a": 17.5, "along c": 104.0, "mean": 24.3}, "mean_speed_1e5_m_s": 9.46, "ballistic_conductance_1e15_S_m2": {"(001)": 0.109, "(100)": 0.401, "(110)": 0.344, "(101)": 0.375, "(111)": 0.332}}, "LAK": {"rho_lambda_1e-16_ohm_m2": {"along a": 18.1, "along c": 169.0, "mean": 25.7}, "mean_speed_1e5_m_s": 10.7, "ballistic_conductance_1e15_S_m2": {"(001)": 0.0848, "(100)": 0.387, "(110)": 0.328, "(101)": 0.359, "(111)": 0.316}}, "HSE06": {"rho_lambda_1e-16_ohm_m2": {"along a": 17.9, "along c": 179.0, "mean": 25.6}, "mean_speed_1e5_m_s": 12.0, "ballistic_conductance_1e15_S_m2": {"(001)": 0.0829, "(100)": 0.389, "(110)": 0.332, "(101)": 0.361, "(111)": 0.32}}, "r²SCAN with spin–orbit coupling": {"rho_lambda_1e-16_ohm_m2": {"along a": 18.4, "along c": 207.0, "mean": 26.4}, "mean_speed_1e5_m_s": 9.73, "ballistic_conductance_1e15_S_m2": {"(001)": 0.0787, "(100)": 0.379, "(110)": 0.32, "(101)": 0.351, "(111)": 0.308}}}, "at_0_K": {"Hall_coefficient_1e-10_m3_C": {"r²SCAN": {"equal_mean_free_paths": {"field along a": 1.36, "field along c": 3.47, "mean": 2.06}, "equal_relaxation_times": {"field along a": -11.8, "field along c": 0.969, "mean": -7.52}}}, "largest_change_of_a_component_with_finer_meshes_and_sheets_in_r²SCAN": {"equal_mean_free_paths": {"1e-10_m3_C": 0.012, "percent_of_the_largest_component": 0.3}, "equal_relaxation_times": {"1e-10_m3_C": 0.05, "percent_of_the_largest_component": 0.4}}}, "copper_calculated_likewise": {"Hall_coefficient_at_295_K_1e-10_m3_C": {"with_the_phonons'_scattering": {"r²SCAN": -0.399, "PBEsol": -0.389, "RPBE": -0.477}, "equal_mean_free_paths": {"r²SCAN": -0.357, "PBEsol": -0.358, "LAK": -0.35, "HSE06": -0.375}, "equal_relaxation_times": {"r²SCAN": -0.452, "PBEsol": -0.453, "LAK": -0.444, "HSE06": -0.472}}, "transverse_magnetoresistance_at_100_T_nm_percent": {"r²SCAN": 0.027, "PBEsol": 0.027, "LAK": 0.027, "HSE06": 0.028}}, "structure_in_r²SCAN": {"conventional_cell": {"lengths_A": [4.4524, 4.4524, 10.6978], "angles_deg": [90.0, 90.0, 90.0]}, "primitive_vectors_A": [[4.4524, 0.0, 0.0], [0.0, 4.4524, 0.0], [0.0, 0.0, 10.6978]], "fractional_sites": [["La", 0.5, 0.0, 0.2547], ["La", 0.0, 0.5, 0.7453], ["Au", 0.0, 0.0, 0.0], ["Au", 0.5, 0.5, 0.0], ["Sb", 0.0, 0.0, 0.5], ["Sb", 0.5, 0.5, 0.5], ["Sb", 0.5, 0.0, 0.8329], ["Sb", 0.0, 0.5, 0.1671]]}, "notes_on_the_results": {"doubts": ["The mean Hall coefficient's sign depends on the scattering: r²SCAN's for equal paths is the opposite of that for equal times, and so may be wrong.", "In r²SCAN its bands' parts of the mean Hall coefficient for equal paths nearly cancel, so unequal scattering could change even its sign.", "In r²SCAN its ρλ differs 11-fold between directions, so a polycrystal's Hall coefficient can lie far from this mean.", "In r²SCAN, PBEsol, LAK, HSE06 and r²SCAN with spin–orbit coupling the Hall tensor's terms change sharply with energy, which our row of energies may not resolve, so at 295 K it may be 10% off or more."]}, "run_times": ["r²SCAN relaxation of the crystal, with a search for lower electronic states, in our DFT code (8 atoms): 123 s on 32 vCPUs (Intel Xeon).", "r²SCAN Fermi sheets at 295 K, with their orbits in a magnetic field, in our DFT code (8 atoms): 322 s on 16 vCPUs (Intel Xeon).", "r²SCAN Fermi sheets at 0 K, with their orbits in a magnetic field, in our DFT code, 2 runs (8 atoms): 28 to 82 s each on 16 vCPUs (AMD EPYC 9755, Intel Xeon).", "PBEsol Fermi sheets at 295 K, with their orbits in a magnetic field, in our DFT code, in which at least one calculation stopped for want of memory: 80 s on 16 vCPUs (Intel Xeon).", "PBEsol Fermi sheets at 295 K, with their orbits in a magnetic field, in our DFT code (8 atoms): 71 s on 16 vCPUs (Intel Xeon).", "LAK Fermi sheets at 295 K, with their orbits in a magnetic field, in our DFT code (8 atoms): 160 s on 16 vCPUs (AMD EPYC).", "HSE06 Fermi sheets at 295 K, with their orbits in a magnetic field, in our DFT code (8 atoms): 229 s on 16 vCPUs (Intel Xeon).", "r²SCAN with spin–orbit coupling Fermi sheets at 295 K, with their orbits in a magnetic field, in our DFT code, in which at least one calculation stopped for want of memory: 248 s on 16 vCPUs (Intel Xeon).", "r²SCAN with spin–orbit coupling Fermi sheets at 295 K, with their orbits in a magnetic field, in our DFT code (8 atoms): 103 s on 16 vCPUs (AMD EPYC 9755).", "r²SCAN Fermi sheets at 295 K, for the sum over their triangles, in our DFT code (8 atoms): 278 s on 16 vCPUs (Intel Xeon).", "PBEsol Fermi sheets at 295 K, for the sum over their triangles, in our DFT code (8 atoms): 324 s on 16 vCPUs (Intel Xeon).", "LAK Fermi sheets at 295 K, for the sum over their triangles, in our DFT code (8 atoms): 340 s on 16 vCPUs (Intel Xeon).", "HSE06 Fermi sheets at 295 K, for the sum over their triangles, in our DFT code (8 atoms): 252 s on 16 vCPUs (AMD EPYC).", "r²SCAN with spin–orbit coupling Fermi sheets at 295 K, for the sum over their triangles, in our DFT code (8 atoms): 409 s on 16 vCPUs (AMD EPYC).", "r²SCAN Fermi sheets at 0 K, for the sum over their triangles, in our DFT code (8 atoms): 36 s on 16 vCPUs (Intel Xeon)."]}